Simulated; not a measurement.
{"formula": "ZrPdSi", "space_group": "Pnma", "property": "plasma frequency and Fermi velocity", "method": {"name": "r²SCAN", "program": "The DFT code and BoltzTraP2 26.3.1", "known_error": "In our tests on 28 metals, its plasma frequencies missed the measured ones by 13% in the median and were mostly too high, most of all in the magnets Fe and FeSn, at 1.7 and 2.6 times the measured."}, "notes": ["BoltzTraP2 interpolated the bands from 1176 irreducible k-points. The sums over the Fermi surface are at 300 K, without spin–orbit coupling. The plasma frequency is Drude's, unscreened. All electrons are taken to have one mean free path λ, which isn't calculated. Correlations that make electrons heavier are left out."], "caution": "Some of these results are doubtful; see the notes after them.", "structure": {"cell": {"a": 6.637, "b": 3.898, "c": 7.614}, "sites": [["Zr", "4c", 0.026, 0.25, 0.1807], ["Pd", "4c", 0.1427, 0.25, 0.5616], ["Si", "4c", 0.2613, 0.25, 0.8774]], "relaxed_in": "r²SCAN", "starting_structure": "a calculated one from the Materials Project"}, "values": {"plasma_frequency_eV": 1.05, "rms_fermi_velocity_1e5_m_per_s": 3.34, "resistivity_times_mean_free_path_1e-16_ohm_m2": 154, "lowest_plasma_frequency_eV": 0.94, "highest_plasma_frequency_eV": 1.24, "resistivity_times_mean_free_path_along_best_axis_1e-16_ohm_m2": 117, "resistivity_times_mean_free_path_along_worst_axis_1e-16_ohm_m2": 193}, "ground_state": {"method": "r²SCAN", "program": "dft", "energy_above_hull_meV_per_atom": 0, "magnetic_order": "none"}, "notes_on_the_results": {"notes": ["The plasma frequency is 1.24 eV along b, 0.96 along a and 0.94 along c, with a root mean square of 1.05.", "The resistivity times λ is 117 × 10⁻¹⁶ Ω m² along b, 174 along a and 193 along c, with a harmonic mean of 154.", "These figures aren't quite converged: between the two densest k-meshes that were used, the lowest, the middle and the highest plasma frequency differ by 0.03, 0.07 and 0.02 eV, and their root mean square by 3%.", "In this method it has few carriers, whose number rests on a slight overlap of the bands, so these figures are only rough."]}, "run_times": {"this_property": ["r²SCAN single point with band energies, 7 runs (12 atoms, 224 k-points): from 8 s (bands at 75 k-points) to 50 s (bands at 1,176 k-points) on 16 vCPUs (AMD EPYC), summing to 2.4 min.", "BoltzTraP2, band interpolation and Boltzmann transport, 4 runs (12 atoms, 6 bands): from 3 s (75 irreducible k-points) to 5 s (1,176 irreducible k-points) on 4 vCPUs (AMD EPYC), summing to 15 s.", "Together these used 39 vCPU-minutes."]}}